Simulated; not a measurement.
{"formula": "Sr2CuO2Cl", "space_group": "R-3m", "property": "electronic permittivity and Born charges", "method": {"name": "HSE06 perturbation theory, with the ions held, on the structure from r²SCAN", "program": "dft", "known_error": "In our tests of HSE06 on 19 crystals without moments, the electronic permittivity was typically 2% from the measured one, and at worst 35% too low."}, "notes": ["The indices and the reflectance, at normal incidence, hold well below the gap and above the vibrations, and the polarisability is by Clausius and Mossotti's relation. A single permittivity is a mean over directions, and the single index and the reflectance follow from the mean electronic permittivity. The principal indices are listed lowest first, and the birefringence is their spread.", "Tensors have x along a and y in the plane of a and b, and a Born tensor is that of the atom at its site's listed position, with a row for each direction of the field.", "The structure's stability wasn't tested in HSE06.", "The remaining notes are on the crystal's structure and ground state.", "r²SCAN puts Cu's and Ag's filled d levels too high, so such a compound's gap is typically 0.8 to 1.5 eV too narrow, and can close."], "values": {"electronic_permittivity": 3.22, "refractive_index": 1.79, "principal_refractive_indices": [1.745, 1.818, 1.818], "birefringence": 0.072, "reflectance_below_the_gap": 0.081, "electronic_polarisability_Å3_per_formula_unit": 12.9, "electronic_permittivity_tensor": [[3.3, 0, 0], [0, 3.3, 0], [0, 0, 3.05]], "born_charges_e": [{"site": "Sr", "mean": 2.42, "tensor": [[2.56, 0, 0], [0, 2.56, 0], [0, 0, 2.13]]}, {"site": "Cu", "mean": 0.14, "tensor": [[-0.43, 0, 0], [0, -0.43, 0], [0, 0, 1.3]]}, {"site": "O", "mean": -1.86, "tensor": [[-1.76, 0, 0], [0, -1.76, 0], [0, 0, -2.06]]}, {"site": "Cl", "mean": -1.26, "tensor": [[-1.18, 0, 0], [0, -1.18, 0], [0, 0, -1.43]]}]}, "structure": {"cell": {"a": 4.012, "c": 27.456}, "sites": [["Sr", "6c", 0, 0, 0.2441], ["Cu", "3a", 0, 0, 0], ["O", "6c", 0, 0, 0.0653], ["Cl", "3b", 0, 0, 0.5]], "relaxed_in": "r²SCAN", "starting_structure": "a measured one from the Crystallography Open Database"}, "ground_state": {"method": "r²SCAN", "program": "dft", "energy_above_hull_meV_per_atom": 0, "magnetic_order": "none"}, "notes_on_the_results": {"notes": ["The remaining notes are on the crystal's structure and ground state.", "The crystal's relaxation began in space group P3_121 with 18 atoms in the primitive cell, and ended within 0.03 Å of the higher symmetry of space group R-3m."]}, "run_times": {"this_property": ["HSE06 single point (6 atoms, 49 k-points): 9 s on 16 vCPUs (AMD EPYC).", "HSE06 DFPT permittivity and Born charges with their ground state (6 atoms, 49 k-points, further k-points of its own for the field's response): 35 s on 16 vCPUs (AMD EPYC).", "Together these used 12 vCPU-minutes."]}}